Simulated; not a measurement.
{"formula": "KCaBeCl5", "space_group": "C2/c", "property": "Bader charges", "method": {"name": "r²SCAN+rVV10, with Bader's analysis of the density", "program": "our DFT code", "known_error": "In our tests on over 100 crystals, our DFT code's and VASP's mean charges of an element differed by 0.01 e in the median, and by about 0.3 e at most, in perchlorates, where our DFT code's match a calculation with all the electrons."}, "notes": ["Sites are numbered by element in the order of the structure's list, and are given only where an element's atoms differ by 0.05 e or more.", "A Bader charge is not an oxidation state: in a salt it's usually smaller, and in an alloy it also counts how the atoms share the space.", "Our own script averages the atoms' charges, and gives any maximum of the density on a bond between two like atoms of a non-metal or metalloid to those atoms.", "The remaining notes are on the crystal's structure and ground state.", "The gap of a halide in r²SCAN+rVV10 is typically 25 to 35% too narrow, by our tests."], "structure": {"cell": {"a": 8.607, "b": 11.45, "c": 9.353, "beta": 114.03}, "sites": [["K", "4e", 0, 0.3559, 0.25], ["Ca", "4a", 0, 0, 0], ["Be", "4e", 0, 0.6871, 0.25], ["Cl", "4e", 0, 0.0977, 0.25], ["Cl", "8f", 0.1189, 0.2132, 0.6446], ["Cl", "8f", 0.1686, 0.4169, 0.9225]], "relaxed_in": "r²SCAN+rVV10", "starting_structure": "a calculated one from the Alexandria database"}, "values": {"mean_charges_e": {"K": 0.88, "Ca": 1.6, "Be": 1.73, "Cl": -0.84}, "charges_of_unlike_sites_e": {"Cl1": -0.79, "Cl2": -0.85, "Cl3": -0.85}, "mean_basin_volumes_Å3": {"K": 22.1, "Ca": 13.1, "Be": 1.9, "Cl": 34.4}}, "ground_state": {"method": "r²SCAN+rVV10", "program": "our DFT code", "energy_above_hull_meV_per_atom": 34, "magnetic_order": "none"}, "run_times": {"this_property": ["Our DFT code, r²SCAN+rVV10 single point with Bader charges (16 atoms, 100 k-points): 12 s on 16 vCPUs (Intel Xeon)."]}}